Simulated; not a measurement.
{"defect": "Si in place of In", "passivant": "H", "place": "2.3 Å into the amorphous In₃GaZn₂O₈ from interface 1, amorphous In₃GaZn₂O₈ under amorphous Al₂O₃", "stack": "amorphous Al₂O₃ on amorphous In₃GaZn₂O₈", "series": ["H beside an impurity on one In site of amorphous In₃GaZn₂O₈ (at In3) in a stack of amorphous Al₂O₃ on amorphous In₃GaZn₂O₈, by the impurity"], "model": "The clean cell has 270 atoms and is 11.0 × 11.0 Å in the plane. It repeats 15 Å of amorphous In₃GaZn₂O₈ and 12 Å of amorphous Al₂O₃, with no vacuum. The periodic stack has 15 Å of amorphous In₃GaZn₂O₈ and 12 Å of amorphous Al₂O₃, with two abrupt interfaces and no hydrogen. Both glasses were melted and quenched together, with walls to keep their cations from mixing, on the learned potential NEP89, and then annealed on the learned potential PET-MAD, while a restraint kept the layers from polarising along the normal. This one was chosen from 8 that r²SCAN relaxed, by their energies, gaps, built-in fields and odd coordinations. It was quenched as InGaZnO₄, and In then replaced half of the Ga, evenly in depth and on the sites with more neighbours. r²SCAN aged it by keeping whichever of 882 local disturbances lowered it, and relaxed its atoms and its period at a fixed area. The glass rearranged on that replacement, with atoms moving by up to 2.1 Å, so a site may have other neighbours than in the InGaZnO₄ stack. It is one model of many possible local structures.", "method": "Plane-wave PAW DFT in our DFT code, with waves that fade out about a cutoff of 510 eV and end at 561, the one k-point (¼, ¼, ¼) and 0.01 eV of Gaussian smearing. The meta-GGA r²SCAN and the screened hybrid HSE06 each relaxed all the atoms, at a fixed lattice. The learned potential PET-MAD, which knows no charge, relaxed 86 starts of the bare defect and 88 with the passivant, and proposed their forms. Rough neutral single points, and then the relaxed states' orbitals, suggested which charges could be stable with the Fermi level between about -0.1 and 2.5 eV on HSE06's scale below. No charge past ±4 was tried, nor past ±2 in a cell that differs from the clean one only by an O atom or an added H. r²SCAN relaxed the likeliest forms, and any that were built by rule, with the charge +1 or 0 when bare and +2 or 0 with the passivant. In each charge that the bare defect or the passivated one held, it also relaxed any new form among the lowest two that another learned potential found from those forms and 32 or more distortions. For the bare and the passivated defect that search had two rounds, whose starts and forms are counted together, repeats included. The second had more and other distortions, and handed up to twice as many forms to r²SCAN. HSE06 relaxed the lowest of them, and further starts. Each charge's lowest state was then solved again with a free spin and a search for lower electronic states. A charge counts only if it stays at the defect, and its periodic images are removed by this study's own solution of Komsa and Pasquarello's model for layered dielectrics. The single points are only of the charges that HSE06 holds. So small a cell can't show a shallow level. A layer's band edges are calculated apart, in the same functional on a k-mesh, and lined up by the potential at its inner atoms. They are the bulk material's, and lack a thin layer's confinement, though a monolayer's are those of the lone sheet. A crystal's have r²SCAN's shift from spin–orbit coupling, which nothing else has, and a glass's lie in the tails of its bands. No energy has vibrations or temperature.", "known_errors": "Against 10 measured activation energies of H₂'s reaction with dangling bonds and of the H's loss, with zero-point terms, HSE06 was 0.35 eV off on average (16% of their size). That missed our marks, but beat predicting no change between like cases. The others' mean misses were: HISS 0.36 eV (17%), r²SCAN 0.39 eV (18%). At the Si and Ge of a channel, its barriers counted from H₂ in the gas were on average 0.33 eV too low (21%), and its energies to free an H atom 0.48 eV too high (18%). Some of the measured barriers count from H₂ dissolved in the oxide, which could move that first error by 0.1 eV (6%) either way. Those are all in Si, SiGe, SiC or SiO₂, and no other material's, passivant's or step's energy was checked. r²SCAN's anharmonic X–H stretches were on average 2.6% from 12 measured ones, some of them on free surfaces. That failed our check, as it did no better between like cases than predicting no change. Against 10 measured levels of dangling bonds at Si and SiC under SiO₂, HSE06 was 0.58 eV off on average (28% of the gap). That failed our check, as it did no better between like cases than predicting no change. On Si its +1/0 levels were on average 0.31 eV too low (28%), and its 0/−1 levels 0.13 eV too high (12%). On SiC those of a C adatom over a second-layer C, which may not be the measured centre, were 2.01 eV too high (62%). Against 46 measured levels of main-group defects in bulk crystals, placed in the middle of such stacks' channels, HSE06 gave a value for 43, and was 0.13 eV off on average (7% of the gap). That missed our marks, but beat predicting no change between like cases. Against 24 measured levels of transition metals placed likewise, HSE06 was 0.18 eV off on average (13% of the gap). That passed our check. Against 9 measured levels in insulators, which are less surely assigned, HSE06 gave a value for 7, and was 0.54 eV off on average (8% of the insulator's calculated gap), mostly too low. That missed our marks, but beat predicting no change between like cases. Against 36 measured valence offsets at insulators, HSE06 was 0.73 eV off on average (36% of their size), mostly too low. That missed our marks, but beat predicting no change between like cases. HSE06's isotropic hyperfine couplings were a median of 22% from 9 measured ones. That missed our marks, but beat predicting no change between like cases. A 4×4 k-mesh moved r²SCAN's formation energies of seven defects by up to 0.03 eV (about 1%) in a stack on Si that is 12 Å wide, and a Si vacancy's by 0.18 eV (about 5%) in one of 11 Å. The search for forms had one round unless the method says two, and it can miss a lower one, above all in a glass. After one round, a harder search put some charge over 0.1 eV lower in r²SCAN in 18 of 70 random defects, by 0.55 eV on average (19% of those formation energies) and up to 1.3. After two, a third round did so in 8 of 50 others, by 0.47 eV on average (23% of those formation energies) and up to 1.0. A state with fewer than two unpaired electrons had our DFT code's light search for lower electronic states, and its standard one lowered none of 180 such states. In 139 defects, VASP's r²SCAN levels on the same structures differed by 0.02 eV on average (0.8% of the first layer's HSE06 gap). In 73 cases drawn at random, a wider search from another seed found a passivated form over 0.1 eV lower in r²SCAN for 21, by up to 3.44 eV (74% of its binding energy). In 69 cases, VASP's r²SCAN binding energy on the same structures differed by 0.03 eV on average (0.5%).", "notes": ["The lone interstitial: In HSE06's charge +1 it brings the new bonds Ga18–O129, Ga18–O193, In23–O127, Zn43–O104 and O78–H271.", "In HSE06 the valence band of amorphous Al₂O₃ reaches into the gap of amorphous In₃GaZn₂O₈, to 0.16 eV, so a level or a Fermi level under that lies in that band.", "Bare: In charge +1 the atoms ended in different forms in HSE06 and r²SCAN, so part of their difference is one of structure.", "Bare: None of the other charges that were tried gave HSE06 a deep level in that range. This cell can't show a shallow level.", "With the passivant: In HSE06 these atoms have left their sites in the clean stack, by up to 2.3 Å: in charge +2, Si271 and O266. The energies and levels of such a charge include that rearrangement.", "With the passivant: Other charges were tried only in r²SCAN, which gave none that HSE06 took up. This cell can't show a shallow level."], "conventions": "Edges, levels and orbitals count from each functional's own valence edge of amorphous In₃GaZn₂O₈, where that layer comes nearest to the bare defect, though a lone interstitial inside that layer counts from the edge at its own place. A built-in field makes that edge vary with depth, which moves any energy that changes the charge. A binding energy is what it takes to remove the passivant, and a reaction energy is negative where passivation gives energy off. An energy at an edge or at mid-gap has the Fermi level there in amorphous In₃GaZn₂O₈, and each defect in its lowest held charge. Atoms keep their numbers in the clean stack, added ones follow those, and z runs across the layers. Each near atom is at its periodic image nearest the defect, so a bond may cross the cell's edge. An IAO charge is an atom's charge in our DFT code's intrinsic atomic orbitals.", "band_edges_eV": {"HSE06": {"amorphous In₃GaZn₂O₈": {"valence": 0.0, "conduction": 2.26}, "amorphous Al₂O₃": {"valence": 0.16, "conduction": 5.6}}, "HISS": {"amorphous In₃GaZn₂O₈": {"valence": 0.0, "conduction": 3.19}, "amorphous Al₂O₃": {"valence": 0.07, "conduction": 6.58}}, "TASK": {"amorphous In₃GaZn₂O₈": {"valence": 0.0, "conduction": 2.07}, "amorphous Al₂O₃": {"valence": 0.04, "conduction": 6.16}}, "r²SCAN": {"amorphous In₃GaZn₂O₈": {"valence": 0.0, "conduction": 1.18}, "amorphous Al₂O₃": {"valence": 0.15, "conduction": 4.52}}}, "binding_energy_eV": {"against a free H atom": {"at the valence edge": {"HSE06": 5.39, "HISS": 6.16, "r²SCAN": 4.44}, "at mid-gap": {"HSE06": 4.25, "HISS": 4.57, "r²SCAN": 3.85}, "at the conduction edge": {"HSE06": 3.12, "HISS": 2.97, "r²SCAN": 3.26}}, "against interstitial H, as found at one place 5.3 Å into the amorphous In₃GaZn₂O₈": {"at the valence edge, where HSE06 gives that the charge +1": {"r²SCAN": -0.52}, "at mid-gap, where HSE06 gives that the charge +1": {"r²SCAN": -0.52}, "at the conduction edge, where HSE06 gives that the charge +1": {"r²SCAN": -0.52}}}, "reaction_energy_at_mid-gap_eV": {"exchanging atoms with H₂ molecules": {"HSE06": -1.99, "HISS": -2.31, "r²SCAN": -1.52}}, "effect on the gap of amorphous In₃GaZn₂O₈": {"bare, it has the charge +1 across the gap, as a fixed charge or an ionised donor; with the passivant, it has the charge +2 across the gap, as a fixed charge or an ionised donor": ["HSE06", "HISS", "r²SCAN"]}, "lowest_held_charges_as_the_Fermi_level_rises_through_that_gap": {"bare": {"HSE06": ["+1"], "HISS": ["+1"], "TASK": ["+1"], "r²SCAN": ["+1"]}, "passivated": {"HSE06": ["+2"], "HISS": ["+2"], "r²SCAN": ["+2"]}}, "charge_transition_levels_eV": {"bare": "No deep level was found.", "passivated": "No deep level was found."}, "agreement_of_the_functionals": {"spread_of_the_binding_energy_at_mid-gap": "0.72 eV, or 17% of HSE06's binding energy", "all_give_the_reaction_with_the_elements_one_sign": true, "all_give_one_effect_on_the_gap": true}, "bare_at_mid-gap_in_HSE06": [{"charge": "+1", "net_spin_moment_mu_B": 0, "atoms": [{"atom": "Si271", "bonds_angstrom": {"O268": 1.658, "O266": 1.716, "O138": 1.75, "O74": 1.759, "O103": 1.903}, "iao_charge": 1.65}, {"atom": "In31", "bonds_angstrom": {"O130": 2.008, "O70": 2.048, "O112": 2.191, "O117": 2.195}, "bond_angles_degrees": [85.0, 90.3, 98.7, 108.2, 134.8, 147.8], "iao_charge": 1.26, "iao_charge_in_the_clean_stack": 1.25}, {"atom": "O206", "bonds_angstrom": {"Zn56": 1.93, "In36": 2.067, "In30": 2.208}, "bond_angles_degrees": [102.9, 105.4, 131.9], "iao_charge": -0.96, "iao_charge_in_the_clean_stack": -0.95}, {"atom": "In36", "bonds_angstrom": {"O206": 2.067, "O75": 2.117, "O245": 2.122, "O261": 2.153, "O70": 2.248}, "iao_charge": 1.16, "iao_charge_in_the_clean_stack": 1.15}, {"atom": "O224", "bonds_angstrom": {"Zn50": 1.951, "Zn56": 2.038, "In38": 2.16, "In6": 2.228}, "bond_angles_degrees": [90.9, 93.2, 93.9, 109.1, 117.9, 144.7], "iao_charge": -1.09, "iao_charge_in_the_clean_stack": -1.1}, {"atom": "Zn44", "bonds_angstrom": {"O193": 1.868, "O138": 1.878, "O104": 2.063, "O74": 2.3}, "bond_angles_degrees": [70.8, 85.4, 105.1, 111.5, 115.5, 143.2], "iao_charge": 1.51, "iao_charge_in_the_clean_stack": 1.52}, {"atom": "O264", "bonds_angstrom": {"Al178": 1.772, "Ga11": 2.078, "In14": 2.088}, "bond_angles_degrees": [89.8, 107.1, 162.9], "iao_charge": -0.9, "iao_charge_in_the_clean_stack": -1.0}, {"atom": "O134", "bonds_angstrom": {"Al149": 1.771, "Al182": 1.795, "Al171": 2.072}, "bond_angles_degrees": [89.7, 115.8, 127.6], "iao_charge": -0.89, "iao_charge_in_the_clean_stack": -0.89}], "new_bonds_angstrom": {"Ga11–O264": 2.08, "In38–O224": 2.16, "Zn44–O104": 2.06, "O74–Si271": 1.76, "O103–Si271": 1.9, "O134–Al171": 2.07, "O138–Si271": 1.75, "O266–Si271": 1.72, "O268–Si271": 1.66}, "broken_bonds_angstrom": {"In31–O206": 2.8, "In36–O224": 3.64, "Zn44–O264": 2.73, "O134–Al179": 2.59}, "largest_move_of_a_host_atom_angstrom": {"within 5 Å": 1.07, "beyond": 0.4}, "included_correction_for_periodic_images_eV": 0.06}], "passivated_in_HSE06": [{"charge": "+2", "net_spin_moment_mu_B": 0, "atoms": [{"atom": "Si271", "bonds_angstrom": {"O138": 1.609, "O268": 1.614, "O103": 1.623, "O246": 1.676}, "bond_angles_degrees": [101.9, 108.4, 109.3, 110.1, 112.4, 113.9], "iao_charge": 1.7}, {"atom": "H272", "bonds_angstrom": {"O266": 0.982}, "iao_charge": 0.37}, {"atom": "In6", "bonds_angstrom": {"O85": 2.082, "O138": 2.099, "O258": 2.115, "O224": 2.12, "O132": 2.284}, "iao_charge": 1.19, "iao_charge_in_the_clean_stack": 1.19}, {"atom": "O103", "bonds_angstrom": {"Si271": 1.623, "Zn41": 1.92, "In40": 2.186}, "bond_angles_degrees": [98.9, 112.4, 145.9], "iao_charge": -1.0, "iao_charge_in_the_clean_stack": -0.92}, {"atom": "O266", "bonds_angstrom": {"H272": 0.982, "Zn44": 2.087, "In14": 2.154}, "bond_angles_degrees": [91.1, 103.8, 120.7], "iao_charge": -0.94, "iao_charge_in_the_clean_stack": -0.89}, {"atom": "In14", "bonds_angstrom": {"O264": 2.076, "O84": 2.103, "O260": 2.146, "O266": 2.154, "O115": 2.21}, "iao_charge": 1.24, "iao_charge_in_the_clean_stack": 1.23}, {"atom": "O138", "bonds_angstrom": {"Si271": 1.609, "In6": 2.099}, "bond_angles_degrees": [109.6], "iao_charge": -0.91, "iao_charge_in_the_clean_stack": -0.99}, {"atom": "In21", "bonds_angstrom": {"O110": 2.035, "O203": 2.134, "O265": 2.153, "O67": 2.171, "O237": 2.2}, "iao_charge": 1.21, "iao_charge_in_the_clean_stack": 1.2}], "new_bonds_angstrom": {"In6–O132": 2.28, "In6–O138": 2.1, "In14–O266": 2.15, "In31–O106": 2.31, "In38–O224": 2.17, "In39–O72": 2.23, "Zn43–O104": 2.21, "Zn44–O266": 2.09, "O103–Si271": 1.62, "O134–Al171": 2.19, "O138–Si271": 1.61, "O246–Si271": 1.68, "O266–H272": 0.98, "O268–Si271": 1.61}, "broken_bonds_angstrom": {"In6–O103": 3.09, "In6–O266": 4.27, "In14–O138": 4.18, "In21–O72": 2.81, "In31–O206": 2.97, "In36–O224": 3.66, "In38–O266": 3.12, "In40–O246": 2.91, "Zn43–O85": 3.09, "Zn44–O138": 3.98}, "largest_move_of_a_host_atom_angstrom": {"within 5 Å": 2.73, "beyond": 0.51}, "included_correction_for_periodic_images_eV": 0.24, "near_atoms_angstrom": {"O138": [0.33, -0.66, -0.74], "Si271": [-1.05, -0.65, 0.08], "H272": [1.05, 0.65, -0.08], "O268": [-1.04, 0.3, 1.38], "O266": [1.8, 1.25, 0.14], "O103": [-2.25, -0.2, -0.92], "O246": [-1.49, -2.23, 0.45], "O74": [-0.79, 2.69, -0.48], "In6": [-0.01, -1.41, -2.68], "In12": [-2.05, 2.28, 1.01], "Zn44": [0.91, 3.12, 0.34], "Zn59": [3.31, -0.46, -0.22], "O132": [-0.33, 0.77, -3.28], "Zn47": [-0.66, -2.73, 2.1], "In14": [2.58, 1.36, 2.14], "O260": [1.05, 0.63, 3.46], "In38": [1.89, 1.06, -2.98], "Zn41": [-2.69, 0.66, -2.58], "O85": [-0.32, -3.33, -1.94], "Ga18": [-1.81, -3.56, -0.92], "O224": [1.92, -1.05, -3.48], "O241": [3.66, 0.32, -2.01], "O264": [1.78, 3.28, 2.14], "In40": [-4.04, -1.43, -0.69], "O105": [-3.98, -1.28, 1.45], "O84": [4.25, 0.63, 1.08], "O258": [-0.41, -2.23, -4.58], "O115": [3.51, 1.4, 4.15], "O110": [2.52, 1.84, -4.76], "O237": [4.62, -4.92], "In21": [4.16, 1.47, -5.91], "O265": [-4.85, 1.16, -6.66], "O67": [3.87, 0.18, -7.64], "O203": [4.18, 3.28, -7.04]}}], "hydrogen's_vibrations_in_r²SCAN": {"charge": "+2", "stretches_with_only_that_bond's_atoms_moving_per_cm": [{"bond": "O266–H272", "length_angstrom": 0.987, "with_H": {"harmonic": 3269, "anharmonic_fundamental": 2960}, "with_D": {"harmonic": 2380, "anharmonic_fundamental": 2217}}], "harmonic_modes_of_its_H_with_all_other_atoms_held_per_cm": [875, 962, 3171], "their_zero_point_energy_eV": {"H": 0.31, "D": 0.22}}, "higher_forms_with_the_passivant": {"charge +2": {"r²SCAN": [{"eV_higher": 0.38, "net_spin_moment_mu_B": 0, "new_bonds_angstrom": {"Zn44–O104": 2.01, "O74–Si271": 1.7, "O103–Si271": 1.65, "O138–Si271": 1.62, "O138–H272": 1.3, "Al170–O222": 2.22, "O266–H272": 1.07, "O268–Si271": 1.6}, "broken_bonds_angstrom": {"In10–O74": 2.62, "In23–O258": 2.66, "In29–O104": 3.15, "Zn44–O138": 2.71, "O97–Al187": 2.41, "Al165–O222": 2.72}}, {"eV_higher": 0.42, "net_spin_moment_mu_B": 0, "new_bonds_angstrom": {"In6–O132": 2.5, "Ga11–O264": 2.07, "In38–O224": 2.15, "Zn44–O104": 2.02, "O74–Si271": 1.7, "O103–Si271": 1.66, "O134–Al171": 2.07, "O138–H272": 0.98, "O266–Si271": 1.64, "O268–Si271": 1.61}, "broken_bonds_angstrom": {"Ga18–O129": 2.71, "In31–O206": 2.79, "In36–O224": 3.65, "Zn44–O264": 2.8, "Zn59–O266": 3.07, "O134–Al179": 2.52}}, {"eV_higher": 0.48, "net_spin_moment_mu_B": 0, "new_bonds_angstrom": {"Ga11–O264": 2.08, "In38–O224": 2.18, "Zn44–O104": 2.03, "O74–Si271": 1.74, "O103–Si271": 1.84, "O134–Al171": 2.11, "O138–Si271": 1.72, "O266–Si271": 1.69, "O268–Si271": 1.72, "O268–H272": 0.97}, "broken_bonds_angstrom": {"In12–O268": 2.57, "Ga18–O129": 2.68, "In36–O224": 3.59, "Zn44–O74": 2.42, "Zn44–O264": 2.68, "O134–Al179": 2.61, "Al180–O268": 2.33}}, {"eV_higher": 0.61, "net_spin_moment_mu_B": 0, "new_bonds_angstrom": {"In38–O224": 2.15, "Zn47–O268": 2.17, "O74–Si271": 1.75, "O103–Si271": 1.94, "O104–H272": 0.96, "O138–Si271": 1.73, "O266–Si271": 1.72, "O268–Si271": 1.66}, "broken_bonds_angstrom": {"In12–O268": 2.6, "In36–O224": 3.52, "Zn44–O74": 2.62}}, {"eV_higher": 0.8, "net_spin_moment_mu_B": 0, "new_bonds_angstrom": {"Zn44–O104": 2.12, "O74–Si271": 1.73, "O103–Si271": 1.8, "O138–Si271": 1.7, "O266–Si271": 1.77, "O268–Si271": 1.73, "O268–H272": 0.97}, "broken_bonds_angstrom": {"In12–O268": 2.68, "In29–O104": 2.82, "Zn44–O74": 2.69, "Al180–O268": 2.34}}, {"eV_higher": 1.01, "net_spin_moment_mu_B": 0, "new_bonds_angstrom": {"Zn44–O104": 2.15, "Zn47–O268": 2.18, "O74–Si271": 1.73, "O103–Si271": 1.8, "O138–Si271": 1.73, "O266–Si271": 1.75, "O268–Si271": 1.69, "O268–H272": 0.97}, "broken_bonds_angstrom": {"In12–O268": 3.33, "In29–O104": 2.81, "Zn44–O74": 2.75, "Al180–O268": 2.78}}, {"eV_higher": 1.4, "net_spin_moment_mu_B": 0, "new_bonds_angstrom": {"In38–O224": 2.17, "O74–Si271": 1.94, "O74–H272": 0.99, "O103–Si271": 1.8, "O138–Si271": 1.71, "O266–Si271": 1.72, "O268–Si271": 1.66}, "broken_bonds_angstrom": {"In10–O74": 2.53, "In36–O224": 3.67, "In38–O266": 2.54, "Zn44–O74": 2.77}}]}}, "run_times": ["r²SCAN relaxation in our DFT code, 60 runs (270 to 271 atoms): 64 to 713 s each on 16 vCPUs (AMD EPYC, Intel Xeon).", "search of the defect's forms with the learned potential PET-MAD, 6 runs (270 to 271 atoms): 338 to 795 s each on 16 vCPUs (AMD EPYC, Intel Xeon).", "r²SCAN single point with a search for lower states in our DFT code, 6 runs (270 to 271 atoms): 128 to 257 s each on 16 vCPUs (AMD EPYC, Intel Xeon).", "r²SCAN rough single points on the proposed forms in our DFT code, 21 runs (270 to 271 atoms): 82 to 312 s each on 16 vCPUs (AMD EPYC, Intel Xeon).", "relaxations with a learned potential, and not DFT, 11 runs (270 to 271 atoms): 8 to 22 s each on one shared H100.", "HSE06 relaxation in our DFT code, 7 runs (270 to 271 atoms): 19 to 70 s each on one H200.", "HSE06 single point with a search for lower states in our DFT code (270 atoms): 598 s on 32 vCPUs (AMD EPYC).", "HSE06 single point with a search for lower states in our DFT code, 3 runs (270 to 271 atoms): 36 to 45 s each on one H200.", "HISS single point with a search for lower states in our DFT code, 2 runs (270 to 271 atoms): 51 to 53 s each on one H200.", "HISS single point with a search for lower states in our DFT code (270 atoms): 909 s on 32 vCPUs (Intel Xeon).", "TASK single point with a search for lower states in our DFT code, 2 runs (270 atoms): 136 to 351 s each on 16 vCPUs (AMD EPYC, Intel Xeon).", "r²SCAN displacements of hydrogen in our DFT code (271 atoms): 550 s on 16 vCPUs (Intel Xeon).", "HSE06 relaxation in our DFT code, 3 runs (271 atoms): 428 to 656 s each on 16 vCPUs (AMD EPYC, Intel Xeon).", "HSE06 relaxation in our DFT code (271 atoms): 1,209 s on 32 vCPUs (AMD EPYC).", "HSE06 single point with a search for lower states in our DFT code (271 atoms): 42 s on one H100."]}